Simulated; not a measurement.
{"formula": "BaCdGe", "space_group": "P6_3/mmc", "property": "Bader charges", "method": {"name": "r²SCAN, with Bader's analysis of the density", "program": "our DFT code", "known_error": "In our tests on over 100 crystals, our DFT code's and VASP's mean charges of an element differed by 0.01 e in the median, and by about 0.3 e at most, in perchlorates, where our DFT code's match a calculation with all the electrons."}, "notes": ["A Bader charge is not an oxidation state: in a salt it's usually smaller, and in an alloy it also counts how the atoms share the space.", "Our own script averages the atoms' charges, and gives any maximum of the density on a bond between two like atoms of a non-metal or metalloid to those atoms.", "Electrons between the atoms, as in an electride, count as an atom's unless the density has a maximum there."], "caution": "The crystal's structure or ground state is in some doubt; see the notes after the results.", "structure": {"cell": {"a": 4.696, "c": 9.612}, "sites": [["Ba", "2a", 0, 0, 0], ["Cd", "2c", "1/3", "2/3", 0.25], ["Ge", "2d", "1/3", "2/3", 0.75]], "relaxed_in": "r²SCAN", "starting_structure": "a measured one from the Crystallography Open Database"}, "values": {"mean_charges_e": {"Ba": 1.29, "Cd": -0.13, "Ge": -1.16}, "mean_basin_volumes_Å3": {"Ba": 29.4, "Cd": 27.6, "Ge": 34.8}}, "ground_state": {"method": "r²SCAN", "program": "our DFT code", "energy_above_hull_meV_per_atom": 0, "magnetic_order": "none"}, "notes_on_the_results": {"notes": ["The remaining notes are on the crystal's structure and ground state.", "Only estimates put some other structures of this formula higher, so one may still be lower. They rest partly on a stored DFT result in our DFT code's r²SCAN+rVV10, shifted by a fit to the scale of our DFT code's r²SCAN, and partly on a structure that a learned potential relaxed, and DFT didn't."]}, "run_times": {"this_property": ["Our DFT code, r²SCAN single point with Bader charges (6 atoms, 605 k-points): 21 s on 4 vCPUs (AMD EPYC)."]}}